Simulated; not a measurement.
{"material": "amorphous C₅₅B₃₅Si₁₀ at 2.907 g/cm³", "nominal_atomic_percent": {"B": 35.0, "C": 55.0, "Si": 10.0}, "how_its_cells_were_made": "Learned potentials (NEPs) cooled 6 melts of about 100 atoms (starting temperature 3800 to 4400 K) at 8.9 to 37 K/ps, at the stated density. Of several coolings of each, the amorphous one of lowest energy was annealed by the learned potential PET-MAD. The amorphous ones were 2 from NEP89 and 4 from the NEP fitted to PBEsol. VASP, in r²SCAN+rVV10 without spin, then relaxed each glass's atoms at 0 K. Springs hindered gas molecules from forming while it was hot. The density is an input. So fast a quench leaves far more dangling bonds than a real film has, and the composition may really crystallise or unmix.", "cell": "Number 6 of 6. One cell's values scatter about the glass's.", "atoms_in_the_cell": {"B": 36, "C": 56, "Si": 10}, "structure": {"method": "A learned potential's quench, last relaxed in r²SCAN+rVV10 by our DFT code.", "cubic_cell_side_angstrom": 9.153, "positions_angstrom": {"B": [[7.12, 3.97, 0.13], [5.2, 0.07, 8.66], [1.19, 4.2, 5.01], [2.34, 5.4, 1.28], [3.89, 5.65, 0.24], [5.05, 6.28, 3.81], [4.98, 6.03, 1.68], [5.22, 7.33, 5.38], [7.37, 1.15, 7.45], [5.11, 1.41, 5.07], [2.29, 0.45, 0.84], [3.19, 8.35, 5.34], [6.45, 6.13, 5.08], [9.08, 3.05, 7.26], [0.57, 7.76, 5.71], [0.72, 0.52, 7.77], [4.5, 3.27, 6.66], [5.52, 3.12, 0.1], [0.56, 5.28, 8.53], [3.03, 7.24, 0.68], [7.85, 3.75, 3.64], [0.9, 2.16, 2.45], [7.5, 1.93, 3.28], [3.27, 2.4, 1.41], [8.37, 5.34, 6.11], [6.96, 8.54, 4.37], [3.54, 2.16, 7.67], [0.67, 6.72, 1.28], [2.74, 3.4, 6.89], [2.22, 7.41, 3.35], [4.76, 3.82, 4.14], [5.99, 1.66, 1.3], [7.07, 7.6, 6.78], [5.92, 8.65, 1.79], [1.08, 5.77, 6.8], [7.39, 6.64, 2.19]], "C": [[5.09, 0.94, 3.59], [6.97, 2.51, 0.48], [7.6, 7.08, 4.58], [4.68, 7.77, 3.66], [6.78, 4.99, 6.12], [6.22, 8.52, 5.87], [6.18, 5.76, 2.62], [1.31, 4.51, 0.48], [1.9, 2.98, 5.63], [0.28, 6.84, 8.91], [2.07, 6.98, 1.85], [1.0, 9.15, 6.24], [0.87, 0.81, 1.61], [2.9, 0.78, 7.41], [5.71, 8.74, 3.35], [2.69, 1.7, 3.73], [3.59, 0.67, 3.14], [2.29, 9.12, 8.45], [8.32, 0.2, 8.22], [1.84, 5.65, 5.41], [1.34, 6.85, 7.92], [5.45, 3.36, 2.71], [8.74, 5.95, 2.05], [2.32, 2.74, 2.77], [3.61, 0.8, 1.62], [4.16, 5.54, 7.9], [5.02, 0.5, 0.97], [8.86, 4.48, 4.64], [5.54, 0.54, 6.26], [8.05, 0.59, 3.99], [3.98, 5.17, 4.28], [1.32, 6.88, 4.54], [3.6, 4.7, 6.82], [5.05, 7.68, 8.46], [3.36, 8.42, 3.74], [2.28, 1.71, 5.08], [5.05, 2.9, 5.28], [3.83, 7.09, 6.06], [2.48, 0.48, 6.0], [8.66, 2.79, 2.59], [8.34, 7.05, 6.0], [3.95, 4.83, 1.52], [5.97, 1.96, 2.84], [7.98, 2.23, 6.46], [6.5, 4.35, 2.89], [5.76, 1.11, 7.59], [0.02, 4.62, 7.28], [3.9, 7.07, 7.57], [6.43, 7.08, 8.09], [5.05, 2.44, 7.91], [7.37, 8.08, 1.57], [0.69, 2.15, 8.23], [4.53, 3.44, 1.42], [2.58, 7.53, 8.29], [3.34, 5.63, 5.61], [4.56, 7.12, 0.68]], "Si": [[7.86, 7.76, 8.97], [6.12, 5.27, 7.86], [6.9, 3.31, 5.43], [8.66, 9.09, 2.44], [8.99, 1.11, 5.4], [2.09, 3.0, 8.96], [2.75, 4.56, 3.04], [8.75, 4.25, 1.35], [8.95, 6.1, 3.84], [8.65, 1.54, 0.31]]}}, "density": {"method": "It's an input.", "g_per_cm3": 2.91}, "pressure": {"method": "The static pressure at that density, in r²SCAN+rVV10 by our DFT code.", "known_error": "It was within 1.5 GPa of VASP's in 19 films. It depends on the quench, and isn't a prediction of a deposited film's stress.", "caution": "Some of these results are doubtful; see the notes after them.", "gpa": 10.1, "notes_on_the_results": {"caution": ["At this density the quenched network is strongly compressed, so the values below aren't those of a film that is free of stress."]}}, "thermal_conductivity": {"method": "Calculated by the harmonic theory of Allen and Feldman, in r²SCAN+rVV10 without spin, by our plane-wave PAW DFT code. That relaxed the cell's atoms again at its volume, to 0.003 eV/Å, and found its force constants by perturbation theory, at 500 eV and the k-point (¼, ¼, ¼). They were interpolated to 4×4×4 wavevectors. The long-ranged forces of the Born charges are left out in this cell, where the filled and empty levels at that k-point, which may be a defect's, lie within 0.5 eV, and the levels there are smeared by 0.05 eV. A mode's diffusivity sums its couplings to the others by the heat flux, and we gave that sum's delta function a Gaussian's standard deviation of 2.3 meV, which is four spacings of the lower half of the modes. The modes have Bose–Einstein statistics, and the structure is frozen at every temperature. Anharmonicity, the long free paths of sound waves, any electrons' heat and a film's interfaces are left out.", "known_error": "It failed its check, and can read far too low. For 17 films of silicon nitride, silicon and carbon at room temperature, it gave a median 0.7 of the measured value, and 0.4 to 1.0 for eight in ten. It told them apart no better than one constant does. Hydrogenated silicon came out at a third of the measured value, and a bulk diamond-like carbon at under a tenth. Three carbon films read 0.8 to 1.5 at room temperature, and 0.4 to 0.9 at 100 K.", "cautions": ["Some of these results are doubtful; see the notes after them."], "at_300_k_w_per_m_k": 1.69, "along_x_y_and_z_at_300_k_w_per_m_k": [1.62, 1.71, 1.73], "by_temperature_w_per_m_k": {"100 K": 0.431, "150 K": 0.798, "200 K": 1.15, "250 K": 1.45, "300 K": 1.69, "400 K": 2.03, "500 K": 2.24, "600 K": 2.38}, "notes_on_the_results": {"cautions": ["In this cell, halving or doubling the Gaussian changes the value at 100 K by 26%."]}}, "run_times": ["r²SCAN+rVV10 relaxation, perturbation theory and Allen–Feldman sums in our DFT code (102 atoms): 288 s on 16 vCPUs (AMD EPYC)."]}